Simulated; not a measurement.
{"material": "amorphous SiO₂/largely crystalline HfO₂ with an oxide layer of 75% Ra and 25% Dy", "family": "dipole layers between amorphous silica and largely crystalline hafnia", "design": {"dopant": "Ra", "codopant": "Dy", "share": 25}, "added_cations_1e14_per_cm2": {"Dy": 1.81, "Ra": 5.44}, "method": "Learned potentials made this structure. NEP89 quenched the two films, and PET-MAD relaxed them, and then, with every mass set to 25 u, melted the middle of the stack at 5000 K, held it at 3200 K for 4.5 ps, cooled it to 1400 K in 9 ps and then to 100 K, and relaxed it. r²SCAN in our DFT code at 500 eV (PAW, Γ point, dipole correction) then relaxed it for up to 12 steps, towards 0.12 eV/Å. Atoms tagged 0 stayed where the potentials put them, and those tagged 2 moved as one body. The undoped stacks' and crystalline oxides' values were calculated beforehand in our DFT code, with the same PAW files. A threshold shift is the vacuum step of a blank, which is the same stack with a layer of HfO₂, less this stack's. The learned potential is poor for open 4f shells, so it melted Y in place of Dy, and only the DFT relaxation tells the two apart. There Dy is trivalent, with its 4f electrons held in the core, so their levels are left out of the gap.", "check_against_measurements": "This method missed its check: for six elements, differences between mean shifts were 0.32 V off, where 0.25 was allowed and predicting no change gives 0.44. That supports a large change's direction, and not its size. The other quantities are unchecked. Measured with Dy alone, in other stacks: about −0.25 V from a 1 nm cap, of which an unknown share reached the interface (Van Elshocht et al., Journal of Vacuum Science and Technology B 27, 209, 2009). No measured shift was compared for Ra.", "limits": "There is no silicon channel, gate metal or fixed charge, and the layer was put at the interface by hand. The potentials have no explicit long-range electrostatics. PET-MAD's energies favour large dipoles more than r²SCAN's do, so it probably exaggerates differences between layers. The slab's free faces can set its gap. The melt's height is fixed by an assumed volume for each oxide, which the added thickness mostly repeats.", "note": "This is one small glass. Its step scatters from glass to glass by 0.6 to 1.2 V, depending on the layer, so only the mean of many is a prediction. A state's shares are as our DFT code divides it among the atoms, and another division would give other shares.", "caution": "Some of these results are doubtful; see the notes after them.", "zero_of_the_shifts": "The blank only adds HfO₂ to HfO₂, which should shift nothing, yet its vacuum step lies 0.26 ± 0.05 V from that of the stack with no layer, for an unknown cause. So the zero of these shifts is unsure by about that much, and those from the blank were mostly more negative than the measured ones.", "threshold_shift_of_all_cells_V": {"mean": -1.025, "standard_error": 0.08, "cells": 124, "mean_from_the_stack_with_no_layer": -0.768}, "r2SCAN": {"vacuum_step_hafnia_less_silica_eV": -0.745, "slab_gap_eV": 4.15, "highest_filled_state_shares": {"Si": 0.0, "O": 0.95, "Hf": 0.04, "Ra": 0.0, "Dy": 0.0}, "lowest_empty_state_shares": {"Si": 0.02, "O": 0.56, "Hf": 0.22, "Ra": 0.18, "Dy": 0.02}, "threshold_shift_V": -1.034, "largest_force_left_eV_per_angstrom": 1.572, "dopants": {"Dy": {"effective_coordination_number": 4.81, "oxygen_bond_angstrom": 2.223, "share_of_its_oxygens_on_Si": 0.6, "share_of_its_oxygens_on_Hf": 0.5}, "Ra": {"effective_coordination_number": 6.06, "oxygen_bond_angstrom": 2.78, "share_of_its_oxygens_on_Si": 0.31, "share_of_its_oxygens_on_Hf": 0.78}}, "Si_O_Si_bridges": 44, "oxygens_on_one_Si": 9, "O_O_bonds": 0}, "structure_from_the_learned_potentials": {"cell_angstrom": [10.5, 10.5, 30.0], "elements": "Si O O Si O O O O O O O O O O Si O O O O Si O Si O Si O O O Si O O Si O Si Si O O O O O Si O O Si Si Si Si Si O O O O O O Si Si O O O Si Si Si Si O O O O O O Si Si O O O O O Hf O O Hf Hf O O O Hf Hf O Hf O Hf O O Hf O O O O O O O O O O Hf Hf O Hf O Hf Hf Hf O O Hf O O O O O O O O Hf O O O O O O Hf O O Hf O Hf Hf O Hf O Hf Hf Hf O O O Ra O O O O Ra Ra O Ra O Dy O Ra O Dy Ra O", "tags": "01100000110010110111111101010010011001101110101111100110110000110000011012222112121222122211122222122121112111112111221112112121122211112221212211111111111111111", "positions_angstrom": [[5.218, 5.362, 8.024], [8.84, 7.579, 11.399], [8.289, 3.822, 9.411], [4.324, 3.213, 6.135], [1.137, 1.319, 5.95], [6.629, 0.207, 6.153], [0.399, 10.289, 8.105], [4.559, 6.758, 7.465], [3.242, 3.638, 9.928], [0.681, 0.475, 12.054], [2.836, 3.386, 5.493], [2.194, 7.564, 6.681], [0.607, 8.202, 10.168], [7.838, 1.337, 8.27], [2.236, 2.514, 9.331], [7.886, 6.569, 9.234], [4.456, 1.588, 6.264], [8.834, 9.185, 9.361], [5.212, 5.387, 9.62], [5.511, 0.489, 13.899], [10.132, 5.68, 10.122], [3.931, 10.254, 9.215], [2.861, 0.961, 9.336], [4.16, 4.727, 10.674], [0.028, 6.51, 5.532], [6.075, 1.942, 13.258], [10.154, 7.907, 7.686], [8.013, 7.976, 10.036], [5.563, 3.87, 5.259], [4.366, 4.037, 7.557], [3.859, 6.531, 15.376], [4.326, 9.26, 6.312], [7.028, 4.199, 5.96], [8.934, 5.288, 9.073], [6.615, 8.657, 10.404], [3.38, 8.829, 8.677], [7.637, 2.713, 6.169], [4.342, 9.799, 10.737], [4.116, 1.708, 11.62], [1.472, 2.885, 6.229], [0.515, 6.733, 12.513], [5.957, 9.841, 12.775], [5.507, 8.959, 11.498], [0.607, 7.782, 6.362], [10.406, 6.974, 11.096], [0.201, 0.11, 6.483], [5.501, 2.448, 11.762], [3.227, 5.912, 11.274], [3.51, 9.672, 16.829], [5.168, 7.471, 15.448], [2.774, 8.442, 12.538], [1.792, 2.91, 7.821], [9.182, 0.542, 6.172], [3.526, 7.034, 12.415], [7.96, 2.224, 9.675], [9.522, 5.233, 7.582], [5.16, 4.066, 11.811], [0.16, 6.136, 17.363], [10.381, 8.952, 8.918], [7.81, 1.194, 6.668], [5.103, 0.162, 6.705], [3.623, 8.076, 7.251], [9.098, 1.606, 10.66], [6.566, 2.16, 10.553], [5.194, 0.178, 8.313], [0.514, 9.245, 5.648], [6.644, 5.122, 7.256], [0.252, 3.848, 5.756], [9.777, 5.136, 5.995], [0.0, 1.835, 11.478], [3.948, 5.164, 16.244], [8.309, 4.967, 5.273], [0.394, 1.853, 20.585], [5.486, 8.475, 22.917], [5.487, 5.756, 22.732], [1.99, 7.01, 24.314], [1.988, 5.757, 22.732], [10.358, 2.808, 12.773], [7.601, 8.952, 19.3], [5.484, 1.755, 24.306], [5.764, 2.115, 19.525], [3.734, 0.462, 24.67], [3.694, 9.729, 21.002], [7.235, 9.593, 23.202], [0.236, 4.348, 23.22], [1.984, 3.23, 22.924], [2.027, 5.347, 17.104], [7.233, 2.902, 24.74], [8.983, 1.755, 24.308], [8.986, 3.233, 22.927], [3.895, 2.357, 17.388], [3.964, 3.265, 19.239], [8.501, 5.04, 18.784], [7.235, 8.157, 24.736], [1.98, 0.506, 22.719], [8.99, 5.761, 22.738], [8.983, 0.508, 22.719], [1.988, 8.477, 22.916], [1.824, 0.663, 18.531], [0.234, 2.902, 24.741], [5.484, 0.504, 22.718], [9.176, 10.05, 18.998], [3.736, 4.345, 23.212], [1.931, 0.638, 20.633], [0.106, 4.468, 21.06], [7.11, 3.686, 19.516], [3.738, 8.158, 24.735], [1.776, 5.434, 20.471], [0.179, 2.66, 14.747], [9.111, 5.895, 20.646], [5.448, 4.558, 18.768], [3.593, 1.785, 20.597], [5.487, 7.009, 24.315], [2.05, 4.052, 18.809], [3.596, 4.574, 20.966], [7.768, 7.387, 20.431], [7.233, 0.46, 24.675], [3.739, 5.714, 24.687], [7.711, 5.244, 15.778], [8.365, 2.166, 19.672], [5.739, 9.708, 18.937], [3.737, 9.593, 23.198], [7.237, 10.157, 21.025], [3.622, 6.195, 13.792], [7.237, 5.714, 24.692], [2.635, 6.494, 18.927], [8.987, 8.48, 22.924], [0.353, 9.816, 21.069], [9.275, 0.707, 20.687], [5.486, 3.229, 22.921], [0.244, 5.714, 24.696], [1.983, 1.755, 24.307], [7.338, 4.628, 21.154], [5.29, 0.452, 20.562], [8.689, 6.444, 16.913], [9.082, 7.638, 15.416], [0.238, 9.595, 23.2], [0.231, 0.46, 24.676], [8.989, 7.012, 24.321], [2.722, 0.904, 16.761], [7.236, 4.347, 23.218], [1.187, 1.064, 15.454], [3.734, 2.903, 24.736], [0.241, 8.158, 24.734], [10.281, 2.776, 18.075], [0.996, 2.476, 10.348], [6.26, 0.201, 15.291], [2.421, 7.096, 15.966], [3.912, 0.503, 14.152], [7.333, 6.778, 13.722], [1.076, 8.5, 18.457], [5.088, 7.502, 12.056], [0.731, 8.483, 14.307], [1.193, 3.955, 15.886], [2.799, 0.189, 12.256], [7.354, 7.887, 17.612], [6.259, 3.179, 15.844], [0.291, 6.901, 20.339], [5.569, 9.178, 16.689], [5.007, 6.838, 20.326], [9.057, 2.548, 15.675]]}, "structure_after_r2SCAN": {"cell_angstrom": [10.5, 10.5, 30.0], "elements": "Si O O Si O O O O O O O O O O Si O O O O Si O Si O Si O O O Si O O Si O Si Si O O O O O Si O O Si Si Si Si Si O O O O O O Si Si O O O Si Si Si Si O O O O O O Si Si O O O O O Hf O O Hf Hf O O O Hf Hf O Hf O Hf O O Hf O O O O O O O O O O Hf Hf O Hf O Hf Hf Hf O O Hf O O O O O O O O Hf O O O O O O Hf O O Hf O Hf Hf O Hf O Hf Hf Hf O O O Ra O O O O Ra Ra O Ra O Dy O Ra O Dy Ra O", "tags": "01100000110010110111111101010010011001101110101111100110110000110000011012222112121222122211122222122121112111112111221112112121122211112221212211111111111111111", "positions_angstrom": [[5.218, 5.362, 8.024], [9.174, 7.436, 11.501], [8.307, 3.801, 9.428], [4.324, 3.213, 6.135], [1.137, 1.319, 5.95], [6.629, 0.207, 6.153], [0.399, 10.289, 8.105], [4.559, 6.758, 7.465], [3.331, 3.473, 9.921], [0.666, 0.797, 12.135], [2.836, 3.386, 5.493], [2.194, 7.564, 6.681], [0.74, 8.172, 10.05], [7.838, 1.337, 8.27], [2.251, 2.455, 9.312], [7.985, 6.507, 9.413], [4.456, 1.588, 6.264], [8.876, 9.114, 9.514], [5.257, 5.289, 9.611], [5.627, 0.42, 13.98], [10.302, 5.585, 10.054], [3.949, 10.236, 9.264], [2.85, 0.921, 9.294], [4.168, 4.639, 10.649], [0.028, 6.51, 5.532], [6.151, 1.802, 13.18], [10.154, 7.907, 7.686], [8.147, 7.887, 10.276], [5.563, 3.87, 5.259], [4.366, 4.037, 7.557], [3.618, 6.254, 15.125], [4.326, 9.26, 6.312], [7.028, 4.199, 5.96], [9.006, 5.24, 9.101], [6.771, 8.434, 10.87], [3.38, 8.829, 8.677], [7.637, 2.713, 6.169], [4.414, 9.773, 10.744], [4.021, 1.637, 11.738], [1.472, 2.885, 6.229], [1.063, 6.699, 12.228], [5.687, 9.664, 12.928], [5.362, 8.783, 11.617], [0.607, 7.782, 6.362], [10.684, 6.892, 10.959], [0.201, 0.11, 6.483], [5.441, 2.333, 11.773], [3.127, 5.808, 11.013], [3.678, 9.176, 16.681], [5.024, 7.038, 15.208], [2.631, 8.528, 12.58], [1.792, 2.91, 7.821], [9.182, 0.542, 6.172], [3.032, 6.949, 12.245], [7.885, 2.213, 9.681], [9.522, 5.233, 7.582], [5.15, 3.989, 11.833], [-0.004, 5.598, 16.858], [10.381, 8.952, 8.918], [7.81, 1.194, 6.668], [5.103, 0.162, 6.705], [3.623, 8.076, 7.251], [9.019, 1.6, 10.664], [6.458, 2.141, 10.484], [5.194, 0.178, 8.313], [0.514, 9.245, 5.648], [6.644, 5.122, 7.256], [0.252, 3.848, 5.756], [9.777, 5.136, 5.995], [-0.072, 2.021, 11.371], [3.73, 4.782, 15.838], [8.309, 4.967, 5.273], [0.317, 1.317, 20.239], [5.365, 7.992, 22.622], [5.366, 5.273, 22.437], [1.868, 6.528, 24.019], [1.867, 5.274, 22.437], [10.27, 3.064, 12.57], [7.539, 8.436, 19.056], [5.363, 1.272, 24.01], [5.638, 1.637, 19.357], [3.613, -0.021, 24.375], [3.589, 9.198, 20.709], [7.114, 9.11, 22.907], [0.115, 3.865, 22.925], [1.862, 2.747, 22.628], [1.884, 4.831, 16.805], [7.111, 2.42, 24.445], [8.862, 1.272, 24.013], [8.864, 2.751, 22.632], [3.748, 1.919, 17.224], [3.831, 2.767, 19.067], [8.378, 4.53, 18.476], [7.114, 7.674, 24.441], [1.858, 0.024, 22.424], [8.869, 5.279, 22.443], [8.861, 0.025, 22.424], [1.867, 7.994, 22.621], [1.785, 0.129, 18.155], [0.112, 2.419, 24.446], [5.363, 0.022, 22.423], [9.087, 9.551, 18.698], [3.614, 3.862, 22.917], [1.82, 0.076, 20.264], [-0.006, 3.97, 20.792], [7.019, 3.171, 19.223], [3.616, 7.676, 24.44], [1.624, 4.913, 20.161], [0.393, 2.039, 14.305], [8.978, 5.367, 20.324], [5.334, 4.007, 18.444], [3.471, 1.253, 20.359], [5.366, 6.526, 24.02], [1.9, 3.557, 18.548], [3.47, 4.099, 20.695], [7.659, 6.886, 20.216], [7.111, -0.022, 24.38], [3.618, 5.231, 24.392], [7.572, 4.634, 15.468], [8.259, 1.65, 19.384], [5.7, 9.183, 18.658], [3.616, 9.111, 22.903], [7.142, 9.644, 20.758], [3.244, 6.021, 13.561], [7.116, 5.231, 24.397], [2.492, 5.972, 18.629], [8.866, 7.997, 22.629], [0.244, 9.302, 20.784], [9.184, 0.212, 20.388], [5.365, 2.746, 22.626], [0.123, 5.232, 24.4], [1.861, 1.272, 24.012], [7.212, 4.098, 20.856], [5.189, -0.093, 20.262], [8.528, 5.892, 16.507], [8.691, 7.067, 14.963], [0.116, 9.113, 22.905], [0.11, -0.022, 24.38], [8.868, 6.529, 24.026], [2.849, 0.36, 16.4], [7.114, 3.865, 22.922], [1.524, 0.332, 14.858], [3.612, 2.42, 24.441], [0.12, 7.675, 24.439], [10.191, 2.169, 17.694], [0.887, 2.508, 10.16], [6.442, 0.012, 15.292], [2.227, 6.773, 15.837], [4.089, 0.671, 14.458], [7.01, 5.928, 13.278], [0.954, 7.999, 18.067], [4.738, 7.366, 11.997], [0.323, 8.287, 14.266], [1.258, 3.261, 15.652], [2.749, 0.212, 12.738], [7.301, 7.331, 17.381], [5.641, 2.99, 15.777], [0.128, 6.357, 19.938], [5.725, 8.722, 16.364], [4.942, 6.329, 19.985], [9.375, 1.646, 15.22]]}, "notes_on_the_results": {"known_limit": "Where our DFT code holds a lanthanide's 4f shell in the core, it uses pslibrary's PAW files with an added f projector. That projector was set by agreement with VASP, so a repeat in VASP isn't wholly independent. "}, "run_times": ["melt and quench of 2 cells with the learned potential PET-MAD, 64 runs (161 atoms): 2,037 to 5,938 s each on 4 vCPUs (AMD EPYC, Intel Xeon).", "r²SCAN relaxation in our DFT code, 127 runs (161 atoms): 320 to 2,757 s each on 16 vCPUs (AMD EPYC, Intel Xeon).", "HSE06 single point in our DFT code, 4 runs (161 atoms): 553 to 1,303 s each on 16 vCPUs (AMD EPYC, Intel Xeon)."]}